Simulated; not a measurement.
{"formula": "Hg2ZnO3", "space_group": "Cmc2_1", "property": "Seebeck coefficient against doping and temperature", "of": {"carriers": "electrons"}, "method": {"name": "Boltzmann equation at a constant relaxation time, on r²SCAN's bands with spin–orbit coupling", "program": "The DFT code and BoltzTraP2 26.3.1", "known_error": "In our tests on six undoped semimetals at 300 K, it had the wrong sign in four, and missed the measured coefficients by 9 to 177 μV/K. In later tests with the DFT code on ScAs and WSi₂, whose bands overlap by over 1 eV, it had the right signs, and missed their small coefficients by up to 7 μV/K. In our tests on 18 doped crystals with gaps under 1 eV in r²SCAN, it missed 76 measured coefficients by 24 μV/K in the median, and nine in ten by under 100."}, "notes": ["BoltzTraP2 interpolated the bands from 172 k-points that symmetry leaves distinct, and misses further points near the edges by about 1 meV.", "The undoped values hang on the gap, and the coefficient above all on the assumption that electrons and holes have the same relaxation time.", "Each mass is that of one parabolic band with as many electrons and the same conductivity or Seebeck coefficient. Those are of the electrons alone, and count the undoped crystal's own among them.", "The values without an axis are for grains of all orientations side by side.", "While one sign of carrier conducts, the coefficient depends on how the relaxation time changes with energy, and not on its length. The second set of values has scattering in proportion to the density of states, which in doped crystals missed measurements by more, nearly always falling short, and sometimes had the wrong sign.", "Doping only moves the Fermi level in the static crystal's bands, which is crude at 10²¹ per cm³. Phonon drag and polarons are left out, and whether the crystal can be so doped or so heated isn't calculated."], "caution": "Some of these results are doubtful; see the notes after them.", "structure": {"cell": {"a": 10.633, "b": 6.261, "c": 5.542}, "sites": [["Hg", "8b", 0.161, 0.1674, 0], ["Zn", "4a", 0, 0.3431, 0.484], ["O", "4a", 0, 0.3736, 0.1298], ["O", "8b", 0.1503, 0.1827, 0.5757]], "relaxed_in": "r²SCAN", "starting_structure": "a calculated one from the Alexandria database"}, "values": {"net_doping_per_cm3": [1e+18, 1e+19, 1e+20, 1e+21], "seebeck_coefficient_microvolt_per_K": {"300 K": [-60, -114, -83, null], "600 K": [-62, -72, -107, null], "900 K": [-57, -62, -92, null]}, "seebeck_coefficient_with_scattering_by_density_of_states_microvolt_per_K": {"300 K": [-99, -122, -75, null], "600 K": [-139, -138, -104, null], "900 K": [-127, -126, -107, null]}, "seebeck_coefficient_by_axis_microvolt_per_K": {"a": {"300 K": [-64, -115, -75, null], "600 K": [-50, -60, -97, null], "900 K": [-40, -45, -78, null]}, "b": {"300 K": [-77, -132, -85, null], "600 K": [-61, -72, -109, null], "900 K": [-52, -57, -89, null]}, "c": {"300 K": [-29, -87, -92, null], "600 K": [-87, -96, -123, null], "900 K": [-97, -100, -119, null]}}, "conductivity_over_relaxation_time_1e18_per_ohm_m_s": {"300 K": [0.98, 1.1, 5.6, null], "600 K": [3.7, 3.8, 6.4, null], "900 K": [7.1, 7.2, 9.0, null]}, "conductivity_over_relaxation_time_by_axis_1e18_per_ohm_m_s": {"a": {"300 K": [1.3, 1.5, 7.0, null], "600 K": [4.6, 4.7, 7.7, null], "900 K": [8.5, 8.6, 10, null]}, "b": {"300 K": [0.94, 1.1, 6.1, null], "600 K": [4.0, 4.1, 7.1, null], "900 K": [7.9, 8.0, 9.9, null]}, "c": {"300 K": [0.71, 0.78, 3.6, null], "600 K": [2.4, 2.5, 4.5, null], "900 K": [4.9, 5.0, 6.6, null]}}, "undoped_seebeck_coefficient_microvolt_per_K": {"300 K": -52, "600 K": -61, "900 K": -57}, "undoped_seebeck_coefficient_with_scattering_by_density_of_states_microvolt_per_K": {"300 K": -96, "600 K": -139, "900 K": -127}, "undoped_seebeck_coefficient_by_axis_microvolt_per_K": {"a": {"300 K": -56, "600 K": -48, "900 K": -39}, "b": {"300 K": -69, "600 K": -60, "900 K": -51}, "c": {"300 K": -22, "600 K": -86, "900 K": -96}}, "undoped_conductivity_over_relaxation_time_1e18_per_ohm_m_s": {"300 K": 0.97, "600 K": 3.6, "900 K": 7.1}, "undoped_conductivity_over_relaxation_time_by_axis_1e18_per_ohm_m_s": {"a": {"300 K": 1.3, "600 K": 4.6, "900 K": 8.5}, "b": {"300 K": 0.93, "600 K": 4.0, "900 K": 7.9}, "c": {"300 K": 0.71, "600 K": 2.4, "900 K": 4.9}}, "undoped_carriers_of_each_sign_per_cm3": {"300 K": 1.1e+19, "600 K": 4.9e+19, "900 K": 1e+20}, "fermi_level_above_the_conduction_band_bottom_eV": {"300 K": [0.0, 0.01, 0.1, null], "600 K": [0.03, 0.03, 0.1, null], "900 K": [0.06, 0.07, 0.12, null]}, "conductivity_mass_in_electron_masses": {"300 K": [0.51, 0.51, 0.51, null], "600 K": [0.51, 0.51, 0.51, null], "900 K": [0.52, 0.52, 0.53, null]}, "seebeck_mass_in_electron_masses": {"300 K": [0.78, 0.77, 0.63, null], "600 K": [0.62, 0.62, 0.58, null], "900 K": [0.56, 0.56, 0.54, null]}, "highest_power_factor_over_relaxation_time_1e10_W_per_m_K2_s": {"300 K": 4.5, "600 K": 8.1, "900 K": 12}, "doping_at_that_power_factor_per_cm3": {"300 K": 6e+19, "600 K": 2e+20, "900 K": 3e+20}, "seebeck_coefficient_at_that_power_factor_microvolt_per_K": {"300 K": -118, "600 K": -96, "900 K": -86}, "with_a_coefficient_of_at_least_100_microvolt_per_K": {"highest_power_factor_over_relaxation_time_1e10_W_per_m_K2_s": {"600 K": 8.0}, "doping_at_that_power_factor_per_cm3": {"600 K": 1e+20}, "seebeck_coefficient_at_that_power_factor_microvolt_per_K": {"600 K": -100}}, "gap_of_these_bands_eV": 0.02}, "ground_state": {"method": "r²SCAN", "program": "dft", "energy_above_hull_meV_per_atom": 115, "magnetic_order": "none"}, "notes_on_the_results": {"notes": ["The undoped crystal's own electrons and holes change the coefficient by 10 μV/K or more up to 10¹⁹ per cm³ at 300 K, up to 10²⁰ at 600 K and up to 10²⁰ at 900 K, and the second set's often at heavier doping and lower temperature too. Those values hang on the gap, and on giving electrons and holes the same relaxation time. r²SCAN usually makes a gap too narrow. HSE06 gives these bands a gap of 0.08 eV.", "The bands have a gap of 0.02 eV, against a gap or overlap of under 0.05 eV without spin–orbit coupling. A narrow gap or an overlap can change much with the method, and these results with it.", "Within 0.3 eV of their bottom, the conduction bands have minima at a point near k = (0, 0, 0.15) (2 valleys). Here k is in the reciprocal axes of the conventional cell. Valleys with a barrier of under 15 meV between them count as one.", "If the real crystal has a gap, even HSE06 may leave it too narrow or closed, since the structure was relaxed without one, which can move the bonds that set it.", "A null Seebeck coefficient at one doping is where the Fermi level would lie over 0.5 eV beyond the gap, which wasn't calculated.", "The highest power factor is sought among the dopings of 10¹⁷ to 10²¹ per cm³ that give the coefficient the carriers' own sign, and leave the Fermi level within 0.5 eV of the gap. At 600 and 900 K its coefficient is under 100 μV/K in size, so the carriers' own conduction of heat would leave a poor thermoelectric.", "The remaining notes are on the crystal's structure and ground state.", "The ground state's bands, in r²SCAN, touch or overlap only slightly, and that functional can close a real gap."]}, "run_times": {"this_property": ["r²SCAN+SOC single point with band energies, 4 runs (12 atoms, 288 k-points): from 32 s (bands at 19 k-points) to 44 s (bands at 70 k-points) on 16 vCPUs (AMD EPYC), summing to 2.6 min.", "BoltzTraP2, band interpolation and Boltzmann transport (12 atoms, 14 bands, 172 irreducible k-points): 14 s on 4 vCPUs (AMD EPYC).", "BoltzTraP2, band interpolation and search for valleys (12 atoms, 14 bands, 172 irreducible k-points): 13 s on 4 vCPUs (AMD EPYC).", "Together these used 43 vCPU-minutes."]}}